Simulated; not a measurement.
{"formula": "Hf2Ni", "space_group": "I4/mcm", "property": "shifts of the vibrations at Γ with pressure", "method": {"name": "harmonic modes at Γ, from force constants by perturbation theory in r²SCAN, in cells with 2% less and more volume, with the shape and atoms relaxed", "program": "The DFT code, with our own scripts for the modes and their slopes", "known_error": "In our only test on a metal, Sb, the slope was nearly twice the measured one, while in 14 insulators without moments, half of 62 measured slopes, all under 10 cm⁻¹ per GPa, were met within 0.4."}, "notes": ["A Grüneisen parameter is −d ln ν/d ln V, and a slope is that times the frequency over the bulk modulus, both at zero pressure and 0 K.", "In our tests, two codes' Grüneisen parameters differed by up to 0.15 for lines above 170 cm⁻¹, and mostly by up to 0.4 for those from 90 to 150, and none under 90 was compared. For a line near 90 cm⁻¹ that pressure softens fast, they were −5.9 and −4.4.", "In our tests on 20 non-magnetic metals in r²SCAN, 1.5 times the k-points along each axis changed the highest line's Grüneisen parameter by 3% or less in 18, and by 10 and 14% in the other two.", "The k-points can move a metal's low modes far: in our tests a denser mesh raised one by half in one metal, and made a large imaginary one real in another.", "The values leave out spin–orbit coupling."], "caution": "Some of these results are doubtful; see the notes after them.", "structure": {"cell": {"a": 6.377, "c": 5.23}, "sites": [["Hf", "8h", 0.165, 0.665, 0], ["Ni", "4a", 0, 0, 0.25]], "relaxed_in": "r²SCAN", "starting_structure": "a measured one from the Crystallography Open Database"}, "values": {"highest_mode_slope_cm-1_per_GPa": 4.3, "highest_mode_gruneisen_parameter": 2.76, "least_gruneisen_parameter_of_modes_from_50_cm-1": 0.7, "modes": [{"frequency_cm-1": 92, "symmetry": "Eu", "allowed_in": "infrared", "gruneisen_parameter": 1.9, "slope_cm-1_per_GPa": 1.3, "kinetic_energy_and_motion": "Hf 87%"}, {"frequency_cm-1": 97, "symmetry": "A2g", "allowed_in": "neither Raman nor infrared", "gruneisen_parameter": 1.9, "slope_cm-1_per_GPa": 1.3, "kinetic_energy_and_motion": "Hf 96%"}, {"frequency_cm-1": 103, "symmetry": "B1g", "allowed_in": "Raman", "gruneisen_parameter": 2.4, "slope_cm-1_per_GPa": 1.8, "kinetic_energy_and_motion": "Hf 100%"}, {"frequency_cm-1": 112, "symmetry": "B1u", "allowed_in": "neither Raman nor infrared", "gruneisen_parameter": 2.3, "slope_cm-1_per_GPa": 1.9, "kinetic_energy_and_motion": "Hf 100%"}, {"frequency_cm-1": 126, "symmetry": "Eg", "allowed_in": "Raman", "gruneisen_parameter": 0.7, "slope_cm-1_per_GPa": 0.6, "kinetic_energy_and_motion": "Hf 91%"}, {"frequency_cm-1": 127, "symmetry": "B2g", "allowed_in": "Raman", "gruneisen_parameter": 1.4, "slope_cm-1_per_GPa": 1.3, "kinetic_energy_and_motion": "Hf 100%"}, {"frequency_cm-1": 128, "symmetry": "A1g", "allowed_in": "Raman", "gruneisen_parameter": 1.9, "slope_cm-1_per_GPa": 1.7, "kinetic_energy_and_motion": "Hf 100%"}, {"frequency_cm-1": 146, "symmetry": "A2u", "allowed_in": "infrared", "gruneisen_parameter": 1.4, "slope_cm-1_per_GPa": 1.5, "kinetic_energy_and_motion": "Ni 86%"}, {"frequency_cm-1": 177, "symmetry": "Eu", "allowed_in": "infrared", "gruneisen_parameter": 2.5, "slope_cm-1_per_GPa": 3.2, "kinetic_energy_and_motion": "Ni 73%, Hf 27%"}, {"frequency_cm-1": 192, "symmetry": "Eg", "allowed_in": "Raman", "gruneisen_parameter": 1.88, "slope_cm-1_per_GPa": 2.6, "kinetic_energy_and_motion": "Ni 91%"}, {"frequency_cm-1": 213, "symmetry": "A2g", "allowed_in": "neither Raman nor infrared", "gruneisen_parameter": 2.76, "slope_cm-1_per_GPa": 4.3, "kinetic_energy_and_motion": "Ni 96%"}], "bulk_modulus_GPa": 137, "percent_change_of_axes_for_1_percent_of_volume": {"a": 0.26, "c": 0.48}}, "ground_state": {"method": "r²SCAN", "program": "dft", "energy_above_hull_meV_per_atom": 13, "magnetic_order": "none"}, "notes_on_the_results": {"notes": ["If it's really a metal, free electrons largely hide the infrared lines.", "A separate calculation of its harmonic spectrum, by frozen waves, found no imaginary mode at its own wavevectors.", "The remaining notes are on the crystal's structure and ground state.", "Learned potentials relaxed some other structures of this formula and put them higher, and DFT didn't calculate them, so one may still be lower."]}, "run_times": {"this_property": ["r²SCAN relaxation in a fixed cell, 5 runs (6 atoms, 864 k-points): from 8 s to 51 s (both of those: 3 steps) on 16 vCPUs (Intel Xeon), summing to 1.9 min.", "r²SCAN DFPT Γ-point phonons with their ground state, 3 runs (6 atoms, 864 k-points): 7.0 to 15 min each on 16 vCPUs (Intel Xeon), summing to 37 min.", "Together these used 10 vCPU-hours."]}}